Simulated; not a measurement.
{"formula": "MgPd3Ga2", "space_group": "P4/mmm", "property": "Bader charges", "method": {"name": "r²SCAN, with Bader's analysis of the density", "program": "our DFT code", "known_error": "In our tests on over 100 crystals, our DFT code's and VASP's mean charges of an element differed by 0.01 e in the median, and by about 0.3 e at most, in perchlorates, where our DFT code's match a calculation with all the electrons."}, "notes": ["Sites are numbered by element in the order of the structure's list, and are given only where an element's atoms differ by 0.05 e or more.", "A Bader charge is not an oxidation state: in a salt it's usually smaller, and in an alloy it also counts how the atoms share the space.", "Our own script averages the atoms' charges, and gives any maximum of the density on a bond between two like atoms of a non-metal or metalloid to those atoms.", "Electrons between the atoms, as in an electride, count as an atom's unless the density has a maximum there."], "caution": "The crystal's structure or ground state is in some doubt; see the notes after the results.", "structure": {"cell": {"a": 3.068, "c": 9.54}, "sites": [["Mg", "1a", 0, 0, 0], ["Pd", "1d", 0.5, 0.5, 0.5], ["Pd", "2h", 0.5, 0.5, 0.1864], ["Ga", "2g", 0, 0, 0.3368]], "relaxed_in": "r²SCAN", "starting_structure": "a calculated one from the Alexandria database"}, "values": {"mean_charges_e": {"Mg": 1.59, "Pd": -0.91, "Ga": 0.58}, "charges_of_unlike_sites_e": {"Pd1": -0.56, "Pd2": -1.09}, "mean_basin_volumes_Å3": {"Mg": 5.7, "Pd": 20.0, "Ga": 12.1}}, "ground_state": {"method": "r²SCAN", "program": "our DFT code", "energy_above_hull_meV_per_atom": 47, "magnetic_order": "none"}, "notes_on_the_results": {"notes": ["The remaining notes are on the crystal's structure and ground state.", "Another structure of this formula, one from Alexandria in space group P-3m1, lies 23 meV per atom below the crystal."]}, "run_times": {"this_property": ["Our DFT code, r²SCAN single point with Bader charges (6 atoms, 972 k-points): 16 s on 4 vCPUs (Intel Xeon)."]}}